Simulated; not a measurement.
{"formula": "CsH5P2O6", "space_group": "C2/c", "property": "quasiparticle band gap", "method": {"name": "G₀W₀ from r²SCAN, without phonons or spin–orbit coupling, but for the values that name the coupling", "program": "dft", "known_error": "In our tests on 11 crystals to which it gave over 7 eV, G₀W₀ from r²SCAN missed the measured band gap by 0.45 eV on average and by up to 0.9, and was too wide in all five oxides and too narrow in three of four fluorides."}, "notes": ["For the gap with spin–orbit coupling, each band edge is moved as the coupling moves it in r²SCAN.", "Excitons absorb light below this gap: by some tens of meV in a covalent semiconductor, by up to several tenths of an eV in an oxide, and by 1 to 4 eV where molecular ions or separate groups, such as NO₂⁻ or VO₄³⁻, hold them.", "The DFT code gives the quasiparticle levels, and our own scripts extrapolate them in plane waves and k-points and interpolate them onto a denser mesh of k-points.", "Coordinates of k are in the reciprocal axes of the conventional cell."], "caution": "Some of these results are doubtful; see the notes after them.", "values": {"band_gap_eV": 10.1, "gap_type": "indirect, but nearly direct", "valence_top_at": "zone-boundary point k = (0, 1, 0)", "conduction_bottom_at": "near k = (0, 0.33, 0)", "least_direct_gap_eV": 10.12, "least_direct_gap_at": "near k = (0, 0.33, 0)", "numerical_error_eV": 0.12, "quasiparticle_weight_at_valence_top": 0.81, "quasiparticle_weight_at_conduction_bottom": 0.88, "gap_between_the_same_states_in_r²SCAN_eV": 7.16, "gap_between_the_same_states_with_bare_exchange_eV": 16.5, "band_gap_with_spin_orbit_eV": 10.1, "least_direct_gap_with_spin_orbit_eV": 10.12}, "structure": {"cell": {"a": 10.235, "b": 12.148, "c": 6.894, "beta": 119.06}, "sites": [["Cs", "4e", 0, 0.182, 0.25], ["H", "4e", 0, 0.9011, 0.25], ["H", "8f", 0.1396, 0.3449, 0.8696], ["H", "8f", 0.1879, 0.4325, 0.404], ["P", "8f", 0.2329, 0.4049, 0.0609], ["O", "8f", 0.1129, 0.0984, 0.9245], ["O", "8f", 0.1712, 0.4742, 0.518], ["O", "8f", 0.225, 0.3587, 0.2572]], "relaxed_in": "r²SCAN", "starting_structure": "a calculated one from the Materials Cloud three-dimensional crystals database, as copied in the data set Massive Atomic Diversity"}, "ground_state": {"method": "r²SCAN", "program": "dft", "energy_above_hull_meV_per_atom": 19, "band_gap_eV": 7.14, "magnetic_order": "none"}, "notes_on_the_results": {"notes": ["Other k-points, in another valley or along a flat band, lie so near an edge in energy that whether the gap is direct is too close to tell. Taken at face value, the valence band is 0.02 eV lower at Γ than at the zone-boundary point k = (0, 1, 0).", "In r²SCAN the valence-band top is at a point near k = (0, 0.38, 0), where G₀W₀'s band is too near its own top to tell which is higher.", "On 18 k-points, with the screening and the empty bands cut off at 100 eV, G₀W₀'s gap is an unconverged 9.45 eV. Extrapolating the mesh, from 8 and 18 points, changes that by −0.03 eV. Extrapolating the basis, by runs with harder PAW files and cutoffs of up to 260 eV on a coarser mesh, and by a remainder that is fitted to higher cutoffs in small cells, changes it by +0.68 eV. An edge lies between the mesh's points, where the correction is interpolated. The numerical error is about ±0.12 eV, mostly from the basis.", "Leaving out phonons usually makes so wide a gap wider than the real one, but G₀W₀ itself can fall short here, and the two errors then partly cancel: against measured gaps with the phonons' narrowing removed, G₀W₀ from r²SCAN was 0.3 eV too narrow in MgO and 0.9 in LiF.", "Spin–orbit coupling changes r²SCAN's gap by under 0.02 eV."]}, "run_times": {"this_property": ["G₀W₀@r²SCAN quasiparticle energies with their ground state, 4 runs (28 atoms): from 20 s (2 k-points, 911 bands, 100 eV screening cutoff) to 1.7 min (2 k-points, 1,863 bands, 165 eV screening cutoff) on 4 vCPUs (Intel Xeon), summing to 4.5 min.", "G₀W₀@r²SCAN quasiparticle energies with their ground state, 2 runs (28 atoms): 35 s (18 k-points, 911 bands, 100 eV screening cutoff) and 2.2 min (2 k-points, 3,627 bands, 260 eV screening cutoff) on 16 vCPUs (Intel Xeon).", "r²SCAN single point with band energies, 2 runs (28 atoms, 36 k-points): 19 s (bands at 2 k-points) and 23 s (bands at 6 k-points) on 4 vCPUs (Intel Xeon).", "r²SCAN+SOC single point with band energies (28 atoms, 36 k-points, with a search for the band edges over many further k-points): 23 s on 16 vCPUs (Intel Xeon).", "Together these used 72 vCPU-minutes."]}}